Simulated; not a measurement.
{"formula": "Ba2LaBiO6", "space_group": "C2/m", "property": "band gap", "method": {"name": "HSE06, without phonons or spin–orbit coupling, but for the values that name the coupling", "program": "dft", "known_error": "In our tests on 150 semiconductors to which it gave 1 to 4 eV, HSE06 missed the measured gap by 0.3 eV on average, and was up to about 1 eV too narrow in ionic ones."}, "notes": ["The change that spin–orbit coupling makes to the gap is from HSE06 made self-consistent with it.", "Coordinates of k are in the reciprocal axes of the conventional cell."], "values": {"band_gap_eV": 3.5, "gap_type": "indirect", "valence_top_at": "zone-boundary point k = (0.5, 0.5, 0)", "conduction_bottom_at": "zone-boundary point k = (1, 0, 0)", "least_direct_gap_eV": 3.72, "least_direct_gap_at": "zone-boundary point k = (1, 0, 0)", "band_gap_with_spin_orbit_eV": 3.46, "least_direct_gap_with_spin_orbit_eV": 3.76}, "measured": ["Measured: band gap 1.6 eV (optical absorption).", "Measured: optical gap 1.77 eV (monoclinic double perovskite, powder, diffuse reflectance)."], "structure": {"cell": {"a": 10.717, "b": 6.204, "c": 6.27, "beta": 125.12}, "sites": [["Ba", "4i", 0.2475, 0, 0.7392], ["La", "2a", 0, 0, 0], ["Bi", "2d", 0, 0.5, 0.5], ["O", "4i", 0.2659, 0, 0.189], ["O", "8j", 0.0427, 0.2614, 0.3097]], "relaxed_in": "r²SCAN", "starting_structure": "a calculated one from the Materials Project"}, "ground_state": {"method": "r²SCAN", "program": "dft", "energy_above_hull_meV_per_atom": 0, "band_gap_eV": 2.63, "band_gap_with_spin_orbit_eV": 2.6, "magnetic_order": "none"}, "run_times": {"this_property": ["HSE06 single point with band energies, 2 runs (10 atoms): 22 s (3×3×3 k-mesh, bands at 2 k-points) and 50 s (60 k-points, bands at 6 k-points) on 16 vCPUs (AMD EPYC).", "HSE06+SOC single point with band energies (10 atoms, 3×3×3 k-mesh, bands at 2 k-points): 2.8 min on 16 vCPUs (Intel Xeon).", "Together these used 63 vCPU-minutes."]}}